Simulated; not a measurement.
{"formula": "La2CuAu3Si4", "space_group": "P-4m2", "property": "Bader charges", "method": {"name": "r²SCAN, with Bader's analysis of the density", "program": "our DFT code", "known_error": "In our tests on over 100 crystals, our DFT code's and VASP's mean charges of an element differed by 0.01 e in the median, and by about 0.3 e at most, in perchlorates, where our DFT code's match a calculation with all the electrons."}, "notes": ["Sites are numbered by element in the order of the structure's list, and are given only where an element's atoms differ by 0.05 e or more.", "A Bader charge is not an oxidation state: in a salt it's usually smaller, and in an alloy it also counts how the atoms share the space.", "Our own script averages the atoms' charges, and gives any maximum of the density on a bond between two like atoms of a non-metal or metalloid to those atoms.", "Electrons between the atoms, as in an electride, count as an atom's unless the density has a maximum there.", "The values leave out spin–orbit coupling."], "structure": {"cell": {"a": 4.339, "c": 10.174}, "sites": [["La", "2g", 0, 0.5, 0.246], ["Cu", "1a", 0, 0, 0], ["Au", "1b", 0.5, 0.5, 0], ["Au", "2g", 0, 0.5, 0.6266], ["Si", "1c", 0.5, 0.5, 0.5], ["Si", "1d", 0, 0, 0.5], ["Si", "2g", 0, 0.5, 0.8733]], "relaxed_in": "r²SCAN", "starting_structure": "a calculated one from the Alexandria database"}, "values": {"mean_charges_e": {"La": 1.61, "Cu": -0.18, "Au": -1.34, "Si": 0.24}, "charges_of_unlike_sites_e": {"Au1": -1.17, "Au2": -1.42, "Si1": 0.45, "Si2": 0.44, "Si3": 0.04}, "mean_basin_volumes_Å3": {"La": 21.2, "Cu": 15.0, "Au": 23.7, "Si": 15.7}}, "ground_state": {"method": "r²SCAN", "program": "our DFT code", "energy_above_hull_meV_per_atom": 43, "magnetic_order": "none"}, "run_times": {"this_property": ["Our DFT code, r²SCAN single point with Bader charges (10 atoms, 486 k-points): 28 s on 4 vCPUs (AMD EPYC)."]}}